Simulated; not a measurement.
{"formula": "Y4PS3", "space_group": "Cmmm", "property": "optical response and colour of a metal", "method": {"name": "r²SCAN", "program": "dft", "known_error": "In our tests on 21 metals, its reflectance near 633 nm missed the measured one by 4 percentage points in the median, but by 19 to 28 in copper, TiN and AuAl₂, and in an earlier test by 38 in VN."}, "notes": ["The spectrum is that of independent particles, without local fields or spin–orbit coupling. The free electrons' damping isn't calculated, but taken as 0.1 eV. The transitions between bands are smeared by 0.1 eV, and their lifetimes, which would smooth peaks and dips, are left out.", "A reflectance is a flat surface's at normal incidence, and the colour is that of its mirror reflection in daylight. They and ε are means over polarisations. The film is free-standing and has that mean ε, and the sunlight is AM1.5G. The sphere is far smaller than the wavelength, and a value for a range is a mean over photon energy. The dip is the lowest clear local minimum from 390 to 750 nm, and its place is only rough.", "The lowest plasmon is taken as the first energy at which ε₁ rises through zero with an ε₂ under 2, or under 5 if that zero is sharp. The strongest peak of energy loss can lie far higher."], "values": {"unscreened_plasma_energy_of_free_electrons_eV": 5.18, "least_unscreened_plasma_energy_over_polarisations_eV": 4.76, "polarisation_of_plasmon_and_onset": "along c", "lowest_plasmon_eV": 2.38, "interband_onset_eV": null, "width_of_clear_window_above_plasmon_eV": 0.19, "reflectance_percent": {"450 nm": 8, "550 nm": 43, "633 nm": 76, "650 nm": 79}, "permittivity_at_633_nm": {"ε1": -3.8, "ε2": 1.3}, "dip_in_reflectance": {"wavelength_nm": 490, "reflectance_percent": 5}, "interband_ε2": {"0.5 eV": 58, "0.75 eV": 12, "1 eV": 4.4, "1.25 eV": 2.1, "1.5 eV": 1.4, "2 eV": 0.96, "3 eV": 2.0, "5 eV": 4.9}, "plasmonic_quality_−ε1/ε2_at_633_nm": 2.8, "colour_CIELAB": {"L*": 72, "a*": 25, "b*": 64, "C*": 68}, "sunlight_absorbed_by_an_opaque_piece_percent": 33, "daylight_through_a_10_nm_film_percent": 87, "width_of_hyperbolic_range_eV": 0.0, "absorption_of_a_small_sphere_in_water_um2_per_um3": {"400 to 700 nm": 42, "700 to 1350 nm": 5.6}, "mean_interband_ε2_from_800_to_2500_nm": 10}, "structure": {"cell": {"a": 7.881, "b": 11.144, "c": 3.936}, "sites": [["Y", "4g", 0.2579, 0, 0], ["Y", "4j", 0, 0.2547, 0.5], ["P", "2c", 0.5, 0, 0.5], ["S", "2d", 0, 0, 0.5], ["S", "4e", 0.25, 0.25, 0]], "relaxed_in": "r²SCAN", "starting_structure": "a guess, made by putting other elements into another crystal's structure, and relaxing or resizing it with learned potentials"}, "ground_state": {"method": "r²SCAN", "program": "dft", "energy_above_hull_meV_per_atom": 1, "magnetic_order": "none"}, "notes_on_the_results": {"notes": ["The free electrons' plasma energy is 5.18 eV (4.8 along a, 5.2 along b and 5.6 along c). The plasmon is given for light polarised along c, where the crystal conducts best. With the transitions between bands, the lowest plasmon lies at 2.38 eV, where that polarisation's ε₁ rises through zero and ε₂, with the free electrons' part, is 1.0. By axis, the lowest plasmons are: 2.39 eV along a, 2.38 eV along b and 2.38 eV along c.", "Up to 8 eV, the mean ε₂ of the transitions between bands has a local peak of 7.5 at 7.0 eV. For light polarised along c, the ε₂ of the transitions between bands is already over 1 at 0.3 eV, the lowest energy that is looked at, so no onset is given. But it falls under 1 higher up. Counting only energies below 5 eV, it stays there longest from 1.30 eV, and that stretch ends at 2.57 eV. It stays under 1 from the plasmon up to 2.57 eV, which is a clear window of 0.19 eV.", "At 633 nm, depending on the polarisation, it reflects 74% along a, 77% along b and 78% along c, a contrast of 4 points.", "Between 0.5 and 5 eV, a small sphere of it in water absorbs with its most prominent peak at 1.99 eV, where its cross-section for each volume is 164 μm² per μm³ and ε is −3.4 + 1.2i. The sphere's plasmon needs ε₁ near −3.5 and a small ε₂.", "From 7.30 eV to 8 eV, the highest that is looked at, ε₁ is negative for one polarisation and positive for another. But to count as hyperbolic it has to be larger in size than ε₂ in both, and no such range is 0.05 eV wide. Within that stretch it comes nearest at 7.99 eV, where ε is −0.52 + 6.1i along a, 0.70 + 5.7i along b and −0.26 + 5.6i along c."]}, "run_times": {"this_property": ["r²SCAN single point with independent-particle optics (8 atoms, 336 k-points, 84-point k-mesh for the optics, 105 bands, k·p interpolation between the k-points): 71 s on 4 vCPUs (Intel Xeon)."]}}